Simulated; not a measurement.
{"formula": "ZrSn(PO4)2", "space_group": "C2/m", "property": "band gap under pressure", "method": {"name": "r²SCAN, from cells of slightly less and more volume with the shape and atoms relaxed, at 0 K", "program": "dft", "known_error": "In our tests of r²SCAN on nine mostly stiff crystals without moments, the gap's dE/d ln V was on average 1.0 eV from the measured one and its dE/dP 7 meV per GPa, though a soft crystal's error per GPa can be many times that."}, "notes": ["The slopes leave out spin–orbit coupling, which can change them.", "The remaining notes are on the crystal's structure and ground state.", "The gap in r²SCAN is typically 20 to 30% too narrow, by our tests."], "caution": "Some of these results are doubtful; see the notes after them.", "structure": {"cell": {"a": 8.357, "b": 5.371, "c": 7.499, "beta": 89.8}, "sites": [["Zr", "2a", 0, 0, 0], ["Sn", "2c", 0, 0, 0.5], ["P", "4i", 0.356, 0, 0.77], ["O", "4i", 0.2334, 0, 0.923], ["O", "4i", 0.2837, 0, 0.5866], ["O", "8j", 0.0373, 0.2647, 0.2038]], "relaxed_in": "r²SCAN", "starting_structure": "a calculated one from the Alexandria database"}, "values": {"gap_slope_with_pressure_meV_per_GPa": -90.0, "gap_slope_with_log_volume_eV": 4.74, "least_direct_gap_slope_with_log_volume_eV": null, "hydrostatic_bulk_modulus_GPa": 52.6}, "ground_state": {"method": "r²SCAN", "program": "dft", "energy_above_hull_meV_per_atom": 59, "band_gap_eV": 3.99, "band_gap_with_spin_orbit_eV": 3.98, "magnetic_order": "none"}, "notes_on_the_results": {"notes": ["With 2% less and more volume (steps of 0.02 in ln V), and the shape and atoms relaxed, the pressure changes by +1.09 and −1.02 GPa, which is a bulk modulus of 52.6 GPa. Each 1% of volume changes a by 0.53%, b by 0.12% and c by 0.35%, and the angles too.", "The r²SCAN gap changes by −97 meV when squeezed and by +93 meV when stretched, so dE/d ln V is 4.74 eV and dE/dP is −90.0 meV per GPa.", "The least direct gap changes by −59 meV when squeezed and by −66 meV when stretched. Those make no single slope. The squeezed side alone gives a dE/d ln V of 2.94 eV and the stretched side −3.32, and neither counts as a result."]}, "run_times": {"this_property": ["r²SCAN relaxation in a fixed cell, 9 runs (12 atoms, 240 k-points): from 10 s (2 steps) to 20 s (7 steps) on 16 vCPUs (AMD EPYC), summing to 2.2 min.", "r²SCAN single point with band energies, 3 runs (12 atoms, bands at 54 k-points): from 13 s (48 k-points) to 15 s (63 k-points) on 4 vCPUs (AMD EPYC), summing to 42 s.", "Together these used 38 vCPU-minutes."]}}